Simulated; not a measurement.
{"film": "amorphous HfO₂", "guest": "K", "charge": "+1", "method": "Plane-wave PAW DFT in our DFT code, at Γ, in fixed periodic cells with one added atom of the guest. Many starts were proposed by a learned potential, and r²SCAN found every structure here, with a cutoff of 330 eV, coarse grids and a held total spin. Energies are single points at those structures, with a free spin and the program's search for lower electronic states, in r²SCAN, r²SCAN+rVV10 and PBEsol at 570 eV, and in HSE06 and DD-PBE0 at 510 eV. (The cutoffs are smooth, and the program's warnings quote their upper ends, 10% higher.) Another method may prefer another site, spin or path than r²SCAN's. DD-PBE0 is PBE0 with 1/ε∞ of exact exchange, here 0.23. A full shell with a wide gap was tested for a magnetic state only in r²SCAN. There is no spin–orbit coupling, and no thermal or zero-point term. A cell's highest filled and lowest empty Kohn–Sham levels are given where they lie at the guest, shifted for its images, which can put them outside the gap.", "cells": "The film is modelled by 6 periodic cells, with no surface, which were chosen from 12 for a low energy and a wide gap. First the learned potential PET-MAD-S 1.6 quenched them from the melt at a median rate of about 70 K/ps, with springs to keep hot anions from pairing. r²SCAN, in an earlier build of our DFT code, then aged each by keeping whichever of over 100 local disturbances lowered it, and r²SCAN+rVV10 relaxed it to zero stress. This record uses 4 of them.", "check_against_measurements": "This film and charge haven't been checked. In the method's main check, which it missed, singly charged ions' barriers in SiO₂ and As₂Se₃ were about a quarter too low. Six looser comparisons were from 56% too low to 31% too high, and four disputed or doubtful measurements were missed by factors of 2 to 9.", "known_errors": "Cells' barriers scatter by a median 21% of their mean. A missed chain leaves a barrier too high, and a missed site too low. Searched twice as hard from another seed, 11 barriers under 2.8 eV moved by a mean of 7% (37% at worst). Higher ones are usually too high: 11 moved by a mean of 12% (39% at worst), mostly downwards. The RPA, at r²SCAN's structures, differed from 113 full shells' barriers by a mean of 4%, and VASP's r²SCAN from 14 barriers by 1%. In cells four times as large, 9 barriers at charge +1 moved by a mean of 1.4%, and 3 other saddles weren't found again. Real films have rarer and deeper traps, and other defects, than a few small cells do.", "film_alone": {"atoms_in_a_cell": {"Hf": 36, "O": 72}, "density_g_per_cm3": 9.71, "r²SCAN_permittivity_at_Γ_as_a_median_of_three_cells": {"static": 19.0, "optical": 4.43}, "gap_at_Γ_eV": {"r²SCAN": 4.46, "r²SCAN+rVV10": 4.43, "PBEsol": 3.91, "HSE06": 5.57, "DD-PBE0": 6.14}}, "definitions": "A cell's barrier is the highest top on the lowest chain of hops found that takes the guest from its lowest site to a site at least 10 Å away, and counts from the lowest site. The search, in r²SCAN, pulled the guest from the low sites in many directions, ran elastic bands between some of them, converged the saddles that mattered, and relaxed to both sides of each. The other methods were run only at the first site and r²SCAN's one or two highest tops, so they can miss their own highest. It's that atom's own barrier, with no field and no other defect. The charge is the whole cell's, and the barrier has no correction for its images. The film's strain energy is that of its atoms as they stand, with the guest taken away, over the untouched film. Its lasting change compares the last site with the first, each emptied and relaxed. Two of the film's atoms count as bonded up to 0.33 Å over their covalent radii's sum, unless both are Si, Ge, B or P and they share two or more N, O or C neighbours. A bond is listed as broken or made only if their distance also changes by over 0.5 Å, and a metal's contacts with metals, Si or Ge aren't listed.", "this_charge's_mean_energy_over_the_stablest_at_mid-gap_eV": {"r²SCAN": 0.0, "HSE06": 0.0}, "methods_spread_percent_of_r²SCAN's": 7, "methods_agree_on_the_cells'_order": true, "rates": {"about": "log₁₀ of the rate a second of such a move, from each method's mean barrier, with an assumed prefactor of 10¹³ a second, no field, and the film and the charge unchanged. An error of 0.2 eV is 1.5 powers of ten at 400 °C.", "100 °C": {"r²SCAN": -47.0, "r²SCAN+rVV10": -47.0, "PBEsol": -42.6, "HSE06": -47.1, "DD-PBE0": -47.1, "r²SCAN's_slowest_and_fastest_cells": [-54.6, -36.5]}, "400 °C": {"r²SCAN": -20.2, "r²SCAN+rVV10": -20.2, "PBEsol": -17.8, "HSE06": -20.3, "DD-PBE0": -20.3, "r²SCAN's_slowest_and_fastest_cells": [-24.5, -14.4]}}, "by_cell": {"cell 1": {"search": "5 paths that a learned potential proposed, 351 pulls and 18 bands met 89 sites and 36 converged saddles, in 13,035 force calls, of which the last 5,143 gained little or nothing.", "r²SCAN": {"lowest_site": {"film's_bonds_changed": {"broken": {"Hf–O": 6}, "made": {"Hf–O": 7}}, "neighbours_Å": "O 2.49, O 2.57, O 2.61, O 2.62, O 2.65, O 2.71, Hf 2.99, O 3.06, O 3.07, O 3.07, O 3.29", "guest's_Bader_charge_e": 0.8, "cell's_moment_μB": 0, "film's_strain_energy_eV": 0.67, "atoms_within_3.6_Å_of_the_guest_xyz": "O -1.22 -1.91 1.05; O 1.00 -0.85 -2.21; O 1.13 1.81 1.50; O 1.94 -0.96 1.48; O 0.32 1.98 -1.72; O -2.61 0.72 -0.18; Hf -1.72 2.04 -1.34; O 3.02 0.22 -0.47; O -1.37 -2.15 -1.71; O -0.93 2.90 0.39; Hf 0.39 -1.81 2.45; O -1.96 0.06 -2.64; Hf 1.10 3.20 -0.20; O -1.88 1.24 2.57; Hf 2.72 -1.68 -1.32; Hf 1.63 0.96 -3.02; Hf 3.07 1.00 1.53; Hf -0.88 -3.47 -0.24"}, "highest_top": {"distance_from_the_lowest_site_Å": 8.2, "film's_bonds_changed_since_then": {"broken": {"Hf–O": 10}, "made": {"Hf–O": 9}}, "neighbours_Å": "O 2.20, O 2.29, O 2.40, O 2.44, O 2.63, Hf 2.85, O 3.08, O 3.13, O 3.23", "guest's_Bader_charge_e": 0.75, "cell's_moment_μB": 0, "film's_strain_energy_eV": 4.25, "atoms_within_3.6_Å_of_the_guest_xyz": "O 0.00 0.14 2.20; O 1.22 -1.35 -1.39; O -2.23 -0.55 -0.71; O -0.18 1.41 -1.98; O 0.03 2.52 0.72; Hf -1.67 2.26 -0.51; O -2.56 1.21 1.20; Hf 2.85 -1.23 -0.17; O -0.25 -2.63 1.67; Hf 1.38 0.31 -2.79; Hf -1.94 -2.40 0.53; O 3.04 0.68 0.85; Hf 0.96 2.04 2.57; O 2.44 -1.66 1.80; Hf -1.90 0.25 2.93; O -2.79 -1.18 1.80; Hf 0.92 -1.35 3.16"}, "hops": [{"top_eV": 4.54, "neighbours_at_the_top_Å": "O 2.17, O 2.33, O 2.44, O 2.66, Hf 2.67, O 2.77, O 3.01, O 3.27", "next_site_eV": 2.48, "neighbours_there_Å": "O 2.33, O 2.35, O 2.40, O 2.58, O 2.79, O 2.83, Hf 2.93, O 3.10, O 3.15", "guest_moves_Å": 4.4, "film's_largest_move_Å": 2.8, "lesser_sites_passed": 3}, {"top_eV": 4.65, "neighbours_at_the_top_Å": "O 2.25, O 2.31, O 2.38, O 2.58, O 2.60, Hf 2.85, O 3.20", "next_site_eV": 3.4, "neighbours_there_Å": "O 2.26, O 2.31, O 2.32, O 2.63, O 2.66, O 2.81, O 2.89, Hf 2.92", "guest_moves_Å": 4.3, "film's_largest_move_Å": 2.0, "lesser_sites_passed": 5}, {"top_eV": 5.01, "neighbours_at_the_top_Å": "O 2.20, O 2.29, O 2.40, O 2.44, O 2.63, Hf 2.85, O 3.08, O 3.13, O 3.23", "next_site_eV": 3.2, "neighbours_there_Å": "O 2.29, O 2.41, O 2.44, O 2.44, O 2.46, O 2.66, O 2.85, Hf 2.86, O 2.87, Hf 2.90, Hf 2.91", "guest_moves_Å": 2.4, "film's_largest_move_Å": 1.9}, {"top_eV": 4.07, "neighbours_at_the_top_Å": "O 2.37, O 2.46, O 2.47, O 2.50, O 2.57, O 2.65, O 2.66, O 2.76, Hf 2.89, Hf 2.97", "next_site_eV": 2.45, "neighbours_there_Å": "O 2.42, O 2.45, O 2.48, O 2.59, O 2.61, O 2.62, O 2.77, Hf 2.97", "guest_moves_Å": 0.8, "film's_largest_move_Å": 1.9, "lesser_sites_passed": 1}, {"top_eV": 4.22, "neighbours_at_the_top_Å": "O 2.17, O 2.18, O 2.41, O 2.69, O 2.92, O 2.92, O 3.07, O 3.22", "next_site_eV": 2.42, "neighbours_there_Å": "O 2.34, O 2.39, O 2.43, O 2.45, O 2.49, O 2.71, Hf 2.76, O 2.89, Hf 2.94, O 3.07", "guest_moves_Å": 4.5, "film's_largest_move_Å": 1.8, "lesser_sites_passed": 1}, {"top_eV": 3.57, "neighbours_at_the_top_Å": "O 2.31, O 2.36, O 2.36, O 2.37, O 2.43, Hf 2.75, O 2.94", "next_site_eV": 3.03, "neighbours_there_Å": "O 2.27, O 2.38, O 2.48, O 2.52, O 2.83, Hf 2.91, O 2.92, O 2.98, O 3.06, O 3.24", "guest_moves_Å": 2.1, "film's_largest_move_Å": 1.3}], "film's_bonds_changed_at_the_end": {"broken": {"Hf–O": 10}, "made": {"Hf–O": 10}}, "lasting_change_in_the_film_eV": -0.1}}, "cell 2": {"search": "8 paths that a learned potential proposed, 455 pulls and 21 bands met 121 sites and 46 converged saddles, in 14,558 force calls, of which the last 4,851 gained little or nothing.", "r²SCAN": {"lowest_site": {"film's_bonds_changed": {"broken": {"Hf–O": 24}, "made": {"Hf–O": 26}}, "neighbours_Å": "O 2.49, O 2.55, O 2.68, O 2.69, O 2.70, O 2.78, O 3.23, O 3.29", "guest's_Bader_charge_e": 0.83, "cell's_moment_μB": 0, "film's_strain_energy_eV": 0.24, "atoms_within_3.6_Å_of_the_guest_xyz": "O -2.09 0.26 -1.34; O 0.00 -2.30 1.09; O -0.41 -2.05 -1.68; O -0.94 0.22 2.52; O 2.27 -1.45 -0.14; O 1.72 0.22 -2.17; O -2.70 1.39 1.09; Hf 1.84 -1.91 1.91; O 2.88 0.06 1.57; O 2.57 2.05 0.04; Hf -2.14 2.25 -1.14; Hf -1.07 2.28 2.22; Hf 3.29 0.29 -0.64; O -1.04 3.19 0.39; Hf 0.70 -1.23 -3.10; O 0.81 2.54 2.25"}, "highest_top": {"distance_from_the_lowest_site_Å": 5.6, "film's_bonds_changed_since_then": {"broken": {"Hf–O": 16}, "made": {"Hf–O": 14}}, "neighbours_Å": "O 2.33, O 2.34, O 2.35, O 2.35, O 2.60, Hf 2.68, Hf 2.80, O 2.84", "guest's_Bader_charge_e": 0.76, "cell's_moment_μB": 0, "film's_strain_energy_eV": 1.35, "atoms_within_3.6_Å_of_the_guest_xyz": "O -1.09 0.22 2.05; O -0.66 2.21 -0.37; O 1.60 0.09 -1.72; O -0.37 -2.23 -0.64; O -2.56 -0.41 0.17; Hf -1.05 -2.04 1.39; Hf 1.47 2.16 -1.01; O 0.97 -2.19 1.53; Hf 1.57 -1.99 -1.44; Hf -0.75 2.42 1.67; O 0.89 1.49 2.56; O 2.99 1.41 0.41; O 3.19 -1.45 -0.01; O 0.40 2.09 -2.84"}, "hops": [{"top_eV": 2.71, "top_is": "the highest point of a pull or a band, as no saddle converged", "neighbours_at_the_top_Å": "O 2.33, O 2.49, O 2.51, O 2.52, O 2.63, O 2.75, Hf 2.76, O 2.79", "next_site_eV": 1.35, "neighbours_there_Å": "O 2.46, O 2.46, O 2.52, O 2.54, O 2.57, O 2.69, O 3.04, O 3.19", "guest_moves_Å": 0.5, "film's_largest_move_Å": 2.1, "lesser_sites_passed": 2}, {"top_eV": 3.08, "neighbours_at_the_top_Å": "O 2.38, O 2.42, O 2.63, O 2.66, O 2.73, O 2.75, Hf 2.83, O 3.12, O 3.13", "next_site_eV": 1.73, "neighbours_there_Å": "O 2.42, O 2.44, O 2.47, O 2.59, O 2.63, O 2.76, O 2.76, Hf 2.78, Hf 2.90, O 2.90, O 2.96", "guest_moves_Å": 3.3, "film's_largest_move_Å": 2.6, "lesser_sites_passed": 2}, {"top_eV": 3.66, "neighbours_at_the_top_Å": "O 2.33, O 2.34, O 2.35, O 2.35, O 2.60, Hf 2.68, Hf 2.80, O 2.84", "next_site_eV": 1.17, "neighbours_there_Å": "O 2.30, O 2.41, O 2.45, O 2.51, O 2.57, O 2.67, O 2.87, O 2.90, Hf 2.98, O 3.00", "guest_moves_Å": 4.9, "film's_largest_move_Å": 0.4}, {"top_eV": 2.62, "neighbours_at_the_top_Å": "O 2.18, O 2.24, O 2.40, O 2.43, O 2.68, O 2.87", "next_site_eV": 1.24, "neighbours_there_Å": "O 2.35, O 2.40, O 2.45, O 2.54, O 2.64, O 2.74, O 2.85, O 2.99", "guest_moves_Å": 2.2, "film's_largest_move_Å": 1.4}, {"top_eV": 1.85, "neighbours_at_the_top_Å": "O 2.41, O 2.44, O 2.45, O 2.52, O 2.54, O 2.61, O 2.75, O 2.99", "next_site_eV": 0.91, "neighbours_there_Å": "O 2.44, O 2.46, O 2.52, O 2.53, O 2.57, O 2.85, O 3.02, O 3.03, O 3.08, O 3.23", "guest_moves_Å": 0.6, "film's_largest_move_Å": 1.3}, {"top_eV": 3.5, "neighbours_at_the_top_Å": "O 2.26, O 2.32, O 2.52, O 2.59, O 2.64, Hf 2.78, O 2.83, Hf 2.84, O 2.86, Hf 2.88, O 3.01", "next_site_eV": 3.06, "neighbours_there_Å": "O 2.34, O 2.42, O 2.46, O 2.49, O 2.53, O 2.56, Hf 2.69, O 2.71, O 2.75, O 2.82, O 3.09", "guest_moves_Å": 3.0, "film's_largest_move_Å": 1.8, "lesser_sites_passed": 1}], "film's_bonds_changed_at_the_end": {"broken": {"Hf–O": 23}, "made": {"Hf–O": 22}}, "lasting_change_in_the_film_eV": -0.24}}, "cell 3": {"search": "14 paths that a learned potential proposed, 184 pulls and 13 bands met 80 sites and 50 converged saddles, in 9,839 force calls, of which the last 4,823 gained little or nothing.", "r²SCAN": {"lowest_site": {"film's_bonds_changed": "none", "neighbours_Å": "O 2.46, O 2.58, O 2.58, O 2.77, O 2.79, O 2.85, O 2.85, O 3.01", "guest's_Bader_charge_e": 0.83, "cell's_moment_μB": 0, "film's_strain_energy_eV": 0.45, "atoms_within_3.6_Å_of_the_guest_xyz": "O 0.69 -2.30 0.55; O 0.53 0.78 -2.40; O -1.87 -1.26 1.27; O -2.02 -0.68 -1.76; O 1.12 0.79 2.43; O 0.41 2.79 0.38; O -1.43 1.26 2.12; O 2.46 1.66 -0.54; Hf 0.88 2.54 -1.67; Hf -0.14 -2.24 2.52; Hf 2.21 2.12 1.42; Hf -2.77 1.29 -1.77; O -1.22 2.64 -2.03"}, "highest_top": {"distance_from_the_lowest_site_Å": 7.0, "film's_bonds_changed_since_then": {"broken": {"Hf–O": 2}, "made": {"Hf–O": 1}}, "neighbours_Å": "O 2.18, O 2.32, O 2.48, O 2.58, O 2.60, Hf 2.65, O 2.97, O 3.03, O 3.20", "guest's_Bader_charge_e": 0.76, "cell's_moment_μB": 0, "film's_strain_energy_eV": 1.89, "atoms_within_3.6_Å_of_the_guest_xyz": "O -0.63 -0.57 -2.01; O -1.94 0.11 1.27; O 0.79 0.39 2.32; O 2.39 -0.66 0.73; O 1.99 1.18 -1.20; Hf 2.05 1.40 0.92; O -0.27 -2.54 1.53; Hf 1.06 0.12 -2.80; O 0.77 2.91 0.29; Hf -2.21 -1.94 1.03; Hf 1.43 -1.60 2.32; O -1.50 2.71 -0.78; O 1.83 -1.72 -2.03; Hf -2.47 2.08 0.92; Hf -1.22 0.27 3.31"}, "hops": [{"top_eV": 0.28, "neighbours_at_the_top_Å": "O 2.46, O 2.57, O 2.60, O 2.79, O 2.80, O 2.83, O 2.86, O 2.93", "next_site_eV": -0.03, "neighbours_there_Å": "O 2.46, O 2.57, O 2.61, O 2.77, O 2.82, O 2.86, O 2.86, O 2.87", "guest_moves_Å": 0.1, "film's_largest_move_Å": 1.4, "lesser_sites_passed": 1}, {"top_eV": 4.18, "neighbours_at_the_top_Å": "O 2.27, O 2.32, O 2.46, O 2.46, O 2.67, O 2.68, Hf 2.84, O 2.89, Hf 2.89, O 3.07", "next_site_eV": 3.59, "neighbours_there_Å": "O 2.31, O 2.36, O 2.41, O 2.50, O 2.52, O 2.55, Hf 2.78, Hf 2.88, O 2.90, O 3.01", "guest_moves_Å": 6.7, "film's_largest_move_Å": 0.7, "lesser_sites_passed": 3}, {"top_eV": 4.23, "neighbours_at_the_top_Å": "O 2.18, O 2.32, O 2.48, O 2.58, O 2.60, Hf 2.65, O 2.97, O 3.03, O 3.20", "next_site_eV": 1.63, "neighbours_there_Å": "O 2.36, O 2.54, O 2.57, O 2.61, O 2.62, O 2.68, O 2.82, Hf 2.84, O 2.94, O 2.94, Hf 3.03", "guest_moves_Å": 4.3, "film's_largest_move_Å": 0.7}, {"top_eV": 3.37, "neighbours_at_the_top_Å": "O 2.42, O 2.47, O 2.68, O 2.69, O 2.69, O 2.70, O 2.72, O 2.85, O 2.95, Hf 3.05", "next_site_eV": 1.35, "neighbours_there_Å": "O 2.47, O 2.64, O 2.68, O 2.71, O 2.74, O 2.79, O 2.90, O 2.92, O 2.92", "guest_moves_Å": 0.5, "film's_largest_move_Å": 1.8, "lesser_sites_passed": 1}, {"top_eV": 3.85, "neighbours_at_the_top_Å": "O 2.14, O 2.38, O 2.41, O 2.57, O 2.73, Hf 2.85, O 2.94, O 3.02, O 3.10", "next_site_eV": 3.12, "neighbours_there_Å": "O 2.23, O 2.36, O 2.46, O 2.70, O 2.73, O 2.81, O 2.87, O 2.93", "guest_moves_Å": 3.4, "film's_largest_move_Å": 0.6}], "film's_bonds_changed_at_the_end": {"broken": {"Hf–O": 5}, "made": {"Hf–O": 5}}, "lasting_change_in_the_film_eV": 1.34}}, "cell 4": {"search": "10 paths that a learned potential proposed, 355 pulls and 9 bands met 160 sites and 58 converged saddles, in 18,071 force calls, of which the last 2,180 gained little or nothing.", "r²SCAN": {"lowest_site": {"film's_bonds_changed": {"broken": {"Hf–O": 15}, "made": {"Hf–O": 16}}, "neighbours_Å": "O 2.44, O 2.61, O 2.64, O 2.66, O 2.71, O 2.77, O 3.24", "guest's_Bader_charge_e": 0.83, "cell's_moment_μB": 0, "film's_strain_energy_eV": 0.36, "atoms_within_3.6_Å_of_the_guest_xyz": "O -1.80 -1.48 0.71; O 0.35 -0.53 -2.53; O -0.05 2.64 0.13; O 0.33 0.78 2.52; O 2.56 -0.74 -0.47; O 0.56 -2.68 -0.40; O 2.31 1.73 -1.47; Hf 0.53 2.59 -2.05; Hf 2.36 -2.46 0.73; Hf 0.77 2.69 2.13; Hf -1.31 -3.28 0.15; Hf 2.49 -0.10 -2.59"}, "highest_top": {"distance_from_the_lowest_site_Å": 8.8, "film's_bonds_changed_since_then": {"broken": {"Hf–O": 23}, "made": {"Hf–O": 24}}, "neighbours_Å": "O 2.32, O 2.34, O 2.41, O 2.43, Hf 2.74, O 2.78, Hf 2.81, O 2.86, O 3.21", "guest's_Bader_charge_e": 0.76, "cell's_moment_μB": 0, "film's_strain_energy_eV": 3.0, "atoms_within_3.6_Å_of_the_guest_xyz": "O -0.20 1.78 -1.47; O 0.64 -0.76 2.12; O 0.53 -1.99 -1.24; O -1.98 -0.68 -1.24; Hf 0.86 -2.40 1.01; O 1.81 2.11 0.18; Hf -0.16 2.78 0.34; O -0.47 1.86 2.13; Hf -2.23 1.18 -1.83; O -2.21 2.27 0.01; O 2.47 0.31 -2.03; Hf 0.94 0.82 3.11; Hf 1.27 -1.20 -2.91; O -0.91 -3.27 0.28; Hf -1.50 -2.55 -1.75; O 2.69 -2.21 0.36"}, "hops": [{"top_eV": 1.96, "neighbours_at_the_top_Å": "O 2.46, O 2.50, O 2.51, O 2.55, O 2.72, O 3.12, O 3.21", "next_site_eV": 0.9, "neighbours_there_Å": "O 2.52, O 2.53, O 2.56, O 2.59, O 2.70, O 2.85, O 2.88, Hf 2.98", "guest_moves_Å": 0.3, "film's_largest_move_Å": 1.6, "lesser_sites_passed": 1}, {"top_eV": 1.64, "top_is": "the highest point of a pull or a band, as no saddle converged", "neighbours_at_the_top_Å": "O 2.40, O 2.44, O 2.48, O 2.69, O 2.77, O 2.91, O 3.04, Hf 3.21", "next_site_eV": 1.06, "neighbours_there_Å": "O 2.52, O 2.52, O 2.56, O 2.64, O 2.65, O 2.87, O 3.02, O 3.13, O 3.14", "guest_moves_Å": 0.3, "film's_largest_move_Å": 1.0, "lesser_sites_passed": 2}, {"top_eV": 1.41, "neighbours_at_the_top_Å": "O 2.46, O 2.54, O 2.55, O 2.62, O 2.64, O 2.70, O 2.94, O 3.07, Hf 3.10, O 3.27", "next_site_eV": 1.15, "neighbours_there_Å": "O 2.40, O 2.54, O 2.63, O 2.63, O 2.65, O 2.66, O 2.83, Hf 3.04, O 3.15, O 3.21", "guest_moves_Å": 0.5, "film's_largest_move_Å": 1.3, "lesser_sites_passed": 1}, {"top_eV": 4.25, "neighbours_at_the_top_Å": "O 2.17, O 2.31, O 2.46, O 2.47, O 2.62, O 2.67, Hf 2.77", "next_site_eV": 3.42, "neighbours_there_Å": "O 2.32, O 2.49, O 2.58, O 2.60, O 2.62, O 2.76, O 2.81, Hf 2.87, O 2.88, O 3.04, O 3.21", "guest_moves_Å": 4.1, "film's_largest_move_Å": 1.0, "lesser_sites_passed": 1}, {"top_eV": 4.26, "neighbours_at_the_top_Å": "O 2.27, O 2.37, O 2.38, O 2.51, O 2.81, O 2.83, Hf 2.91, O 3.10, O 3.21", "next_site_eV": 2.05, "neighbours_there_Å": "O 2.40, O 2.41, O 2.51, O 2.54, O 2.59, O 2.65, O 2.86, O 3.04, O 3.07", "guest_moves_Å": 2.7, "film's_largest_move_Å": 1.6, "lesser_sites_passed": 1}, {"top_eV": 4.85, "neighbours_at_the_top_Å": "O 2.32, O 2.34, O 2.41, O 2.43, Hf 2.74, O 2.78, Hf 2.81, O 2.86, O 3.21", "next_site_eV": 1.71, "neighbours_there_Å": "O 2.50, O 2.50, O 2.51, O 2.51, O 2.59, O 2.64, O 3.06, O 3.12, O 3.23", "guest_moves_Å": 4.9, "film's_largest_move_Å": 1.1, "lesser_sites_passed": 1}], "film's_bonds_changed_at_the_end": {"broken": {"Hf–O": 18}, "made": {"Hf–O": 14}}, "lasting_change_in_the_film_eV": 0.39}}}, "doubts": ["Some of these results are doubtful; see the notes after them."], "notes_on_the_results": {"doubts": ["In cell 1 the guest leaves the film damaged, so a lower way probably exists, which may be a collective one.", "In cell 3 the guest leaves the film damaged, so a lower way probably exists, which may be a collective one."]}, "run_times": ["further relaxations at one charge, in r²SCAN at the searches' cutoff, in our DFT code, 4 runs (109 atoms): 50 to 73 s each on one H100.", "a stretch of the search for hops, in r²SCAN at the searches' cutoff, in our DFT code, 8 runs (109 atoms): 355 to 1,446 s each on one H100.", "searches for saddles and their ends with a learned potential, and not DFT, 8 runs (109 atoms): 625 to 913 s each on one shared H100.", "saddles from proposed paths, in r²SCAN at the searches' cutoff, in our DFT code, 4 runs (109 atoms): 90 to 349 s each on one H100.", "bands that could complete a lower chain, in r²SCAN at the searches' cutoff, in our DFT code, 2 runs (109 atoms): 32 to 44 s each on one H100.", "single points in r²SCAN, with the search for lower states, in our DFT code, 16 runs (108 to 109 atoms): 202 to 721 s each on 8 vCPUs (AMD EPYC 9755).", "single points in r²SCAN, then r²SCAN+rVV10, then PBEsol, with the search for lower states, in our DFT code, 10 runs (109 atoms): 155 to 230 s each on 8 vCPUs (AMD EPYC 9755).", "single points in HSE06, then DD-PBE0, with the search for lower states, in our DFT code, 10 runs (109 atoms): 17 to 20 s each on one H100.", "relaxations of the film with the guest taken out, in r²SCAN at the searches' cutoff, in our DFT code, 4 runs (108 atoms): 284 to 525 s each on 4 vCPUs (AMD EPYC 9755).", "single point with r²SCAN, then the RPA, in our DFT code, 2 runs (109 atoms): 38 to 39 s each on one H100."]}